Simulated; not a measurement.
{"formula": "PbGdCuSe3", "space_group": "Cmcm", "property": "Mössbauer parameters", "of": {"nucleus": "155Gd"}, "method": {"name": "r²SCAN+rVV10", "program": "dft", "known_error": "In our tests its isomer shifts missed 17 measured ones by 0.02 mm/s on average, of a range of 0.7."}, "notes": ["The parameters are for atoms at rest. Velocities are for the γ ray of 86.5 keV. The coupling is eQVzz, for the ground level's tabulated quadrupole moment Q of +1270 mb (Stone, IAEA, INDC(NDS)-0833, 2021).", "The isomer shift is against a source in SmPd₃, from the density at the nucleus by a straight line that is fitted to the measured shifts of 17 sites. Thirteen of those sites are in closely related silicides, and none is in an oxide. In our tests on three metals, Vzz was 0.4 to 1.6 times the measured one.", "Spin–orbit coupling is left out, which can move the gradients at and beside Pb and Gd. In our tests it moved some heavy elements' by next to nothing, and Bi's in Bi₂Se₃ by over half.", "The gradients are those of the magnetic state, whose order, uneven filling of the orbitals or slight distortion can give a site a gradient or an asymmetry that the structure's symmetry forbids.", "Where the asymmetry is near 1, the signs and Vzz's axis say little.", "The remaining notes are on the crystal's structure and ground state.", "The gap in r²SCAN+rVV10 is typically 20 to 30% too narrow, by our tests.", "With spin–orbit coupling a gap in r²SCAN+rVV10 is usually too narrow, so it needn't be nearer the real one than the gap without.", "r²SCAN+rVV10 can choose the wrong magnetic order, or give one to a crystal that really has none."], "structure": {"cell": {"a": 4.053, "b": 13.448, "c": 10.639}, "sites": [["Pb", "4c", 0, 0.2428, 0.25], ["Gd", "4a", 0, 0, 0], ["Cu", "4c", 0, 0.5308, 0.25], ["Se", "4c", 0, 0.9212, 0.25], ["Se", "8f", 0, 0.3581, 0.5688]], "relaxed_in": "r²SCAN+rVV10", "starting_structure": "a calculated one, made by putting other elements into a structure from the Materials Project or the Crystallography Open Database and relaxing it with the learned potential PET-OMat"}, "values": {"sites": {"Gd": {"isomer_shift_mm_per_s": 0.54, "quadrupole_coupling_mm_per_s": -1.05, "Vzz_1e21_V_per_m2": -2.39, "asymmetry": 0.85, "Vzz_axis": "towards a neighbouring Se"}}}, "ground_state": {"method": "r²SCAN+rVV10", "program": "dft", "energy_above_hull_meV_per_atom": 2, "magnetic_order": "antiferromagnetic"}, "notes_on_the_results": {"notes": ["No hyperfine field is given, since in our tests at Eu and Gd its contact part was 3 to 8 times the whole measured field."]}, "run_times": {"this_property": ["r²SCAN+rVV10 single point with electric field gradients (12 atoms, 144 k-points, spin-polarised): 33 s on 16 vCPUs (AMD EPYC)."]}}